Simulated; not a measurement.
{"formula": "La4AsS3", "space_group": "I4/mmm", "property": "orbital make-up of the electronic states", "method": {"name": "r²SCAN+rVV10, with Löwdin's projections of the states", "program": "our DFT code", "known_error": "In our tests on 61 crystals, our DFT code and VASP agreed within 0.05 eV on a centre and 1 point on a share nine times in ten, but another choice of orbitals often changes a share by 10 to 60% of itself, and typically moves a centre by 0.1 eV, or by 0.3 for an early metal's d and 0.7 for a metal's p."}, "notes": ["Our DFT code projects the states on free atoms' orbitals, made orthogonal by Löwdin's method, and our own script averages over energy, so counts and shares are approximate.", "A shell's centre is the mean energy of the middle 80% of its filled states, over all its element's atoms, and its marks are the means around their 10% and 90% points. Its count includes its share of the bonds, so a formally empty shell has one too.", "Energies are from the Fermi level, and states are counted down to −12 eV, or −17 for La 5d, As 4s, As 4p and S 3p. A shell may have gaps between its marks, so its centre is a mean and needn't be a level. Weight in a distant band can pull a mark far out, and the centre too.", "Densities of states are of both spins, and are converged to about 5%, except beside narrow peaks and in dips. Those at the Fermi level are averaged over about 0.1 eV, so beside a steep edge they take in its tail.", "The rest of the states lies in shells that aren't named, such as most elements' outer s, or in no orbital, as between the atoms. Most metals' empty p shells aren't projected on, so their neighbours' counts and shares take in part of that weight.", "The d shell of La is wide enough to take in part of the neighbours' states, so its weight in the filled states and at the Fermi level can be too high.", "The f shell of La is empty in the free atom, so its count is mixed in from other states, and its weight in the filled states and at the Fermi level depends much on the projection."], "values": {"filled_shells": {"La 5d": {"electrons_per_atom": 2.0, "centre_eV": null, "lower_mark_eV": null, "upper_mark_eV": -0.4}, "La 4f": {"electrons_per_atom": 0.2, "centre_eV": -2.43, "lower_mark_eV": -4.8, "upper_mark_eV": -0.1}, "As 4s": {"electrons_per_atom": 1.4, "centre_eV": -10.69, "lower_mark_eV": -11.1, "upper_mark_eV": -10.2}, "As 4p": {"electrons_per_atom": 3.7, "centre_eV": -2.8, "lower_mark_eV": -3.6, "upper_mark_eV": -2.1}, "S 3p": {"electrons_per_atom": 4.5, "centre_eV": -4.55, "lower_mark_eV": -5.3, "upper_mark_eV": -3.9}}, "states_at_the_fermi_level_per_eV_per_atom": 0.49, "mean_states_per_eV_per_atom_in_ranges_from_the_fermi_level": {"−1.5 to 0 eV": 0.25, "−0.3 to 0 eV": 0.4, "0 to 0.3 eV": 0.56, "0 to 1.5 eV": 0.83}, "shares_at_the_fermi_level_percent": {"La 5d": 72, "La 4f": 16, "S 3p": 4, "As 4p": 3, "the rest": 5}, "states_at_the_fermi_level_per_eV_per_atom_of_its_element": {"La 5d": 0.7, "La 4f": 0.16, "As 4s": 0.003, "As 4p": 0.11, "S 3p": 0.055}}, "structure": {"cell": {"a": 5.951, "c": 11.882}, "sites": [["La", "4c", 0, 0.5, 0], ["La", "4e", 0, 0, 0.2518], ["As", "2a", 0, 0, 0], ["S", "2b", 0, 0, 0.5], ["S", "4d", 0, 0.5, 0.25]], "relaxed_in": "r²SCAN+rVV10", "starting_structure": "a calculated one from the Alexandria database"}, "ground_state": {"method": "r²SCAN+rVV10", "program": "our DFT code", "energy_above_hull_meV_per_atom": 3, "magnetic_order": "none"}, "notes_on_the_results": {"notes": ["Part of La 5d lies far down, among the s bands, which pull its lower mark down to −9.4 eV, and can pull its centre too, which comes out at −3.36 eV, so neither is given as a value.", "Within 1.5 eV of the Fermi level the density of states, per eV and atom and averaged over about 0.1 eV, is highest (2.30) at the upper end of that range. Within 1.5 eV of the Fermi level it is lowest (0.056) at the lower end of that range."]}, "run_times": {"this_property": ["Our DFT code, r²SCAN+rVV10 single point with density of states (8 atoms, 7×7×7 k-mesh, 13×13×13 k-mesh for the density of states): 26 s on 16 vCPUs (AMD EPYC)."]}}